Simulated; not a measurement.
{"formula": "Ta4AlC3", "space_group": "P6_3/mmc", "property": "the optical frequencies, with the atoms that move in each", "method": {"name": "lattice dynamics at Γ, starting from the crystal as relaxed in r²SCAN+D4", "program": "our DFT code", "run_in": "r²SCAN+D4", "as_run": ["Our DFT code calculated the vibrations at Γ from displacements in r²SCAN+D4, for the relaxed crystal."], "in_general": "The harmonic frequencies at the zone centre of the primitive cell are calculated in the ground state's own method and magnetic order, for a metal or an insulator. They leave out the longitudinal shift, anharmonicity and the rest of the zone, so they can't show that a crystal is stable. Against 15 or more crystals' measurements, r²SCAN's and HSE06's highest frequency was typically 2 or 3% off, more if soft. Our DFT code gives the force constants, or VASP the forces on displaced atoms, from which our own scripts take them. The scripts impose the crystal's symmetry and the acoustic sum rule, and find the modes.", "caveats": ["Two forms have this group. This is α, of the Ti₄AlN₃ type, and β is calculated apart."]}, "notes": ["Our DFT code calculated the vibrations at Γ from displacements in r²SCAN+D4, for the relaxed crystal."], "values": {"lowest_optical_vibration_at_Γ_in_cm⁻¹": 41, "highest_vibration_at_Γ_without_the_longitudinal_shift_in_cm⁻¹": 683}, "structure": {"cell": {"a": 3.121, "c": 24.125}, "sites": [["Ta", "4e", 0, 0, 0.1575], ["Ta", "4f", "1/3", "2/3", 0.0553], ["Al", "2c", "1/3", "2/3", 0.25], ["C", "2a", 0, 0, 0], ["C", "4f", "1/3", "2/3", 0.608]], "relaxed_in": "r²SCAN+D4", "starting_structure": "a measured one from the Crystallography Open Database"}, "notes_on_the_results": {"notes": ["Optical vibrations at Γ in cm⁻¹, each with the element that has the largest share of its kinetic energy: 41 (×2, 95% Ta), 61 (95% Ta), 66 (×2, 92% Ta), 82 (×2, 97% Ta), 101 (91% Ta), 117 (×2, 93% Ta), 121 (×2, 96% Ta), 125 (×2, 100% Ta), 127 (×2, 100% Ta), 131 (98% Ta), 177 (95% Ta), 183 (×2, 91% Al), 183 (×2, 91% Al), 189 (100% Ta), 206 (98% Ta), 212 (100% Ta), 343 (92% Al), 344 (91% Al), 552 (×2, 97% C), 552 (×2, 97% C), 603 (95% C), 603 (95% C), 646 (98% C), 646 (98% C), 650 (×2, 97% C), 650 (×2, 98% C), 652 (×2, 97% C), 652 (×2, 98% C), 681 (100% C), 683 (100% C).", "Each element's frequency in cm⁻¹, if one of its atoms moved in every primitive cell, all in step, with the other atoms held, as a root mean square over sites and directions: Ta 148, Al 240 and C 621. That leaves out the forces between an atom and its own copies, the nearest 3.1 Å away, so an atom that moved alone could be far faster. The root mean square of all the frequencies at Γ, with the three acoustic ones as zero, is 403 cm⁻¹."]}, "run_times": {"this_calculation": ["Our DFT code, r²SCAN+D4 finite-difference Γ-point phonons with their ground state (16 atoms, 512 k-points): 2.6 min on 16 vCPUs (Intel Xeon)."]}}